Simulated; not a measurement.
{"material": "V₂C on AlN(000-1)", "family": "contacts to nitride semiconductors", "design": {"semiconductor": "AlN", "face": "(000-1)", "contact": "V2C"}, "name": "V₂C on AlN(000-1)", "semiconductor": "AlN", "semiconductor_face": "(000-1)", "contact": "V2C", "contact_structure": "relaxed from COD 1533881", "contact_space_group": "Pbcn", "spin": "none, so any magnetic order is left out", "terminating_element": null, "segregated_element": null, "method": "Periodic cells of alternating semiconductor and contact, each with two interfaces and its own orientation of the contact, which takes the strain. The learned potential PET-MAD chose each cell's endings and arrangement. Our DFT code then relaxed all but the semiconductor's middle in r²SCAN (PAW, 480 eV). A barrier joins r²SCAN's Fermi level to the bulk's HSE06 band edges through the electrostatic potential in that middle, with spin–orbit coupling in the valence edge. It is the named face's, and the interface energy is the mean of that face's and the opposite one's. The interface energy is against the bulk semiconductor and the strained contact, whose strain energy is the learned potential's, at the chemical potentials given, which are in the middle of any range that is left free, and against the pure element for any added atoms. That with no reservoir has each cell at the potentials that favour it least, of those that the two crystals allow. A relaxation has settled once its forces are under 0.12 eV/Å and the next step promises under 0.03 eV, or once they are under 0.35 eV/Å and two steps have gained under 0.03 eV.", "check_against_measurements": {"summary": "This method failed its comparison with measurements on such contacts. Against published electron barriers of 13 contacts on GaN and AlN, it was 1.16 eV off (root mean square), though studies of n-type and p-type layers differ by more than that among themselves. Within one study, the difference between two contacts was 1.00 eV off, which is worse than the 0.42 eV of predicting none. AlGaN₂, BN, most compounds and interface energies are unchecked. That comparison came before the search was made to favour stoichiometric faces, and a rerun of most of its cases was still worse than predicting none. The calculated gaps of GaN and AlN are 3.15 and 5.61 eV, against a measured 3.43 (Liu et al., MRS Proceedings) and 6.02 (Physical Review B 82, 075208, 2010). So these values are this method's, and aren't known to be a real contact's.", "properties": {}}, "notes": ["on this polar face the barrier is rough, as the potential's slope in the semiconductor's middle is followed in a straight line to the face", "every interface is clean and at 0 K; the search lets the outer 3 to 4 Å of each crystal mix, which for a reactive metal can take up most or all of the contact, as that may be only 11 Å thick", "the search is short and can miss the lowest arrangement, and the barriers have no image lowering or band bending", "the k-mesh is shifted to leave out the zone's centre, so states at a band's very edge aren't sampled; a negative barrier means that the Fermi level lies in the band, and its size is rough", "VASP supplied the band edges' small steps from the k-mesh to the true extrema, and the spin–orbit shift", "in choosing the cells, any more or less N than a stoichiometric face has was priced at whichever end of the semiconductor's range of chemical potentials favours it least", "the search could add or remove outer atoms, so the element that meets the contact needn't be the one that usually ends this face"], "electron_barrier_eV": 2.27, "hole_barrier_eV": 3.34, "hse06_band_gap_eV": 5.61, "interface_energy_J_per_m2": 2.97, "interface_energy_with_no_reservoir_J_per_m2": 3.16, "values_are": "means over the cells", "cells_without_a_result": 0, "barrier_standard_error_eV": 0.19, "barrier_standard_error_is": "from the 0.27 eV by which such a contact's cells usually scatter", "chemical_potentials_against_the_elements_eV": {"Al": -1.63, "N": -1.63, "V": -0.45, "C": -0.9}, "cells": [{"contact_face": "(001)", "contact_strains_percent": [3.3, -6.2], "area_angstrom2": 50.1, "formula": "C21Al54N54V46", "electron_barrier_eV": 2.32, "hole_barrier_eV": 3.29, "interface_energy_J_per_m2": 2.86, "rough_electron_barrier_at_the_opposite_face_eV": 2.41, "k_mesh": [6, 4, 1], "largest_force_eV_per_angstrom": 0.079, "relaxation_settled": true, "thickest_mixed_layer_angstrom": 0.0, "contact_atoms": 67, "contact_atoms_over_3.6_angstrom_from_the_semiconductors": 48, "structure_from_the_learned_potential": {"lattice_angstrom": [[4.659, 2.69, 0.0], [-4.659, 8.069, 0.0], [-0.717, -0.824, 37.288]], "species": ["V", "V", "V", "V", "C", "C", "C", "C", "V", "V", "V", "V", "V", "V", "V", "V", "C", "Al", "Al", "Al", "Al", "Al", "Al", "N", "N", "N", "N", "N", "N", "Al", "Al", "Al", "Al", "Al", "Al", "N", "N", "N", "N", "N", "N", "Al", "Al", "Al", "Al", "Al", "Al", "N", "N", "N", "N", "N", "N", "Al", "Al", "Al", "Al", "Al", "Al", "N", "N", "N", "N", "N", "N", "Al", "Al", "Al", "Al", "Al", "Al", "N", "N", "N", "N", "N", "N", "Al", "Al", "Al", "Al", "Al", "Al", "N", "N", "N", "N", "N", "N", "Al", "Al", "Al", "Al", "Al", "Al", "N", "N", "N", "N", "N", "N", "Al", "Al", "Al", "Al", "Al", "Al", "N", "N", "N", "N", "N", "N", "Al", "Al", "Al", "Al", "Al", "Al", "N", "N", "N", "N", "N", "N", "V", "V", "V", "V", "V", "V", "C", "C", "C", "C", "V", "V", "V", "V", "V", "V", "V", "V", "C", "C", "C", "C", "V", "V", "V", "V", "V", "V", "V", "V", "C", "C", "C", "C", "V", "V", "V", "V", "V", "V", "V", "V", "C", "C", "C", "C", "V", "V", "V", "V"], "cartesian_positions_angstrom": [[2.13, 2.149, -14.874], [-0.151, 0.749, -14.827], [-0.231, 6.153, -14.776], [-2.547, 4.768, -14.788], [1.498, 5.735, -13.922], [-2.106, 6.472, -13.931], [0.421, 2.431, -13.919], [-0.843, 9.885, -13.886], [-1.765, 8.27, -13.181], [-1.376, 2.657, -13.162], [0.86, 4.095, -12.951], [0.746, 9.19, -12.933], [3.175, 2.983, -12.352], [0.997, 1.326, -12.313], [-1.37, 5.755, -12.278], [1.293, 6.584, -12.151], [-0.336, 7.593, -12.096], [-1.483, 2.696, -10.433], [-1.494, 8.088, -10.356], [1.515, 2.749, -10.198], [0.012, 10.699, -10.195], [-3.139, 5.466, -10.173], [0.034, 5.28, -10.156], [1.568, 6.292, -9.767], [-3.097, 8.965, -9.742], [-1.524, 6.285, -9.703], [3.111, 3.587, -9.71], [-0.027, 8.967, -9.553], [-0.026, 3.546, -9.554], [1.568, 6.279, -7.782], [1.556, 0.898, -7.765], [3.107, 3.593, -7.764], [-1.543, 6.283, -7.752], [-0.011, 3.568, -7.688], [-0.012, 8.969, -7.683], [0.012, 5.39, -7.194], [-3.092, 5.373, -7.19], [0.002, 0.019, -7.177], [1.567, 2.68, -7.179], [-1.571, 8.062, -7.169], [3.085, 5.37, -7.168], [1.561, 8.064, -5.265], [-1.561, 8.066, -5.255], [3.097, 5.376, -5.256], [0.005, 5.386, -5.267], [0.001, 0.01, -5.26], [1.561, 2.685, -5.262], [0.002, 8.966, -4.703], [1.553, 0.896, -4.682], [1.552, 6.277, -4.684], [-1.551, 6.274, -4.69], [3.106, 3.586, -4.684], [0.0, 3.586, -4.703], [0.0, 8.966, -2.781], [1.553, 0.897, -2.781], [1.553, 6.276, -2.781], [-1.553, 6.276, -2.781], [3.106, 3.586, -2.781], [0.0, 3.586, -2.781], [1.553, 8.069, -2.193], [-1.553, 8.069, -2.193], [3.106, 5.38, -2.193], [0.0, 5.38, -2.193], [0.0, 0.0, -2.193], [1.553, 2.69, -2.193], [1.553, 8.069, -0.294], [-1.553, 8.069, -0.294], [3.106, 5.38, -0.294], [0.0, 5.38, -0.294], [0.0, 0.0, -0.294], [1.553, 2.69, -0.294], [0.0, 8.966, 0.294], [1.553, 0.897, 0.294], [1.553, 6.276, 0.294], [-1.553, 6.276, 0.294], [3.106, 3.586, 0.294], [0.0, 3.586, 0.294], [0.0, 8.966, 2.193], [1.553, 0.897, 2.193], [1.553, 6.276, 2.193], [-1.553, 6.276, 2.193], [3.106, 3.586, 2.193], [0.0, 3.586, 2.193], [1.553, 8.069, 2.781], [-1.553, 8.069, 2.781], [3.106, 5.38, 2.781], [0.0, 5.38, 2.781], [0.0, 0.0, 2.781], [1.553, 2.69, 2.781], [1.554, 8.073, 4.675], [-1.549, 8.07, 4.673], [3.105, 5.38, 4.67], [-0.001, 5.38, 4.672], [0.003, -0.003, 4.674], [1.55, 2.687, 4.67], [0.001, 8.964, 5.295], [1.557, 0.894, 5.282], [1.551, 6.278, 5.278], [-1.552, 6.279, 5.287], [3.104, 3.584, 5.269], [-0.002, 3.587, 5.283], [3.097, 3.58, 7.144], [1.549, 6.282, 7.158], [-3.096, 8.962, 7.167], [-1.545, 6.286, 7.173], [-0.008, 3.584, 7.169], [0.003, 8.963, 7.188], [-0.004, 0.013, 7.765], [3.088, 5.366, 7.762], [1.548, 2.686, 7.774], [-3.086, 5.38, 7.79], [0.005, 5.382, 7.788], [-1.551, 8.069, 7.821], [-0.013, 0.037, 9.624], [3.056, 5.337, 9.623], [1.524, 2.685, 9.646], [-3.052, 5.393, 9.666], [0.013, 5.376, 9.663], [-1.524, 8.079, 9.725], [0.054, 8.998, 10.208], [-0.052, 3.554, 10.198], [1.549, 0.906, 10.284], [3.064, 3.558, 10.278], [1.558, 6.291, 10.288], [-1.501, 6.286, 10.339], [0.372, 9.511, 12.041], [-0.566, 3.566, 12.06], [3.205, 3.086, 12.215], [1.348, 1.043, 12.231], [1.545, 6.492, 12.254], [-1.144, 5.922, 12.291], [-1.423, 9.172, 13.034], [0.645, 4.872, 13.024], [-2.929, 5.663, 13.06], [-0.327, 1.783, 13.048], [-2.279, 7.399, 13.966], [2.572, 4.753, 14.007], [0.105, 8.45, 14.2], [0.446, 3.232, 14.242], [0.131, 0.558, 14.702], [-2.15, 4.636, 14.743], [2.513, 1.896, 14.824], [0.178, 5.894, 14.799], [3.075, 3.623, 15.661], [0.778, 7.528, 15.779], [-2.809, 8.281, 15.697], [-0.414, 4.259, 15.731], [-3.364, 6.579, 16.597], [-1.005, 2.568, 16.616], [-1.057, 7.917, 16.599], [1.342, 3.943, 16.65], [3.708, 2.616, 17.332], [1.409, 6.629, 17.396], [1.383, 1.271, 17.338], [-0.944, 5.291, 17.37], [-0.372, 1.598, 18.25], [-2.704, 5.631, 18.265], [-1.536, 8.995, 18.233], [0.781, 4.954, 18.29], [-2.128, 7.325, 19.143], [0.19, 3.286, 19.179], [0.211, 8.636, 19.153], [2.546, 4.6, 19.164], [0.152, 0.569, 19.888], [-2.197, 4.603, 19.932], [2.502, 1.89, 19.886], [0.145, 5.916, 19.935], [3.079, 3.56, 20.817], [0.719, 7.592, 20.828], [-2.76, 8.299, 20.793], [-0.453, 4.27, 20.848], [-3.363, 6.597, 21.675], [-0.995, 2.552, 21.694], [-1.033, 7.97, 21.715], [1.316, 3.926, 21.704]]}, "structure_relaxed_in_r2scan": {"lattice_angstrom": [[4.659, 2.69, 0.0], [-4.659, 8.069, 0.0], [-0.792, -0.841, 37.33]], "species": ["V", "V", "V", "V", "C", "C", "C", "C", "V", "V", "V", "V", "V", "V", "V", "V", "C", "Al", "Al", "Al", "Al", "Al", "Al", "N", "N", "N", "N", "N", "N", "Al", "Al", "Al", "Al", "Al", "Al", "N", "N", "N", "N", "N", "N", "Al", "Al", "Al", "Al", "Al", "Al", "N", "N", "N", "N", "N", "N", "Al", "Al", "Al", "Al", "Al", "Al", "N", "N", "N", "N", "N", "N", "Al", "Al", "Al", "Al", "Al", "Al", "N", "N", "N", "N", "N", "N", "Al", "Al", "Al", "Al", "Al", "Al", "N", "N", "N", "N", "N", "N", "Al", "Al", "Al", "Al", "Al", "Al", "N", "N", "N", "N", "N", "N", "Al", "Al", "Al", "Al", "Al", "Al", "N", "N", "N", "N", "N", "N", "Al", "Al", "Al", "Al", "Al", "Al", "N", "N", "N", "N", "N", "N", "V", "V", "V", "V", "V", "V", "C", "C", "C", "C", "V", "V", "V", "V", "V", "V", "V", "V", "C", "C", "C", "C", "V", "V", "V", "V", "V", "V", "V", "V", "C", "C", "C", "C", "V", "V", "V", "V", "V", "V", "V", "V", "C", "C", "C", "C", "V", "V", "V", "V"], "cartesian_positions_angstrom": [[2.178, 2.161, -14.899], [-0.101, 0.751, -14.839], [-0.178, 6.168, -14.796], [-2.491, 4.751, -14.828], [1.542, 5.744, -13.935], [-2.061, 6.456, -13.967], [0.47, 2.432, -13.912], [-0.81, 9.865, -13.898], [-1.716, 8.246, -13.191], [-1.352, 2.6, -13.194], [0.871, 4.115, -12.993], [0.78, 9.173, -13.006], [3.136, 2.961, -12.406], [0.95, 1.288, -12.359], [-1.351, 5.685, -12.362], [1.341, 6.575, -12.15], [-0.278, 7.561, -12.13], [-1.462, 2.661, -10.461], [-1.514, 8.101, -10.411], [1.52, 2.742, -10.222], [-0.001, 10.724, -10.208], [-3.128, 5.469, -10.2], [0.029, 5.302, -10.18], [1.582, 6.29, -9.761], [-3.107, 8.967, -9.712], [-1.529, 6.3, -9.69], [3.097, 3.581, -9.667], [-0.022, 8.977, -9.586], [-0.017, 3.554, -9.572], [1.572, 6.276, -7.813], [1.553, 0.896, -7.78], [3.099, 3.589, -7.762], [-1.546, 6.289, -7.778], [-0.011, 3.571, -7.716], [-0.014, 8.969, -7.724], [0.011, 5.393, -7.191], [-3.096, 5.374, -7.19], [-0.0, 0.013, -7.166], [1.558, 2.679, -7.162], [-1.568, 8.068, -7.163], [3.088, 5.374, -7.16], [1.557, 8.065, -5.28], [-1.56, 8.067, -5.267], [3.096, 5.378, -5.266], [0.004, 5.388, -5.281], [0.0, 0.006, -5.268], [1.556, 2.685, -5.266], [0.001, 8.965, -4.689], [1.552, 0.896, -4.672], [1.55, 6.279, -4.677], [-1.553, 6.273, -4.683], [3.105, 3.586, -4.675], [-0.002, 3.59, -4.689], [0.0, 8.966, -2.781], [1.553, 0.897, -2.781], [1.553, 6.276, -2.781], [-1.553, 6.276, -2.781], [3.106, 3.586, -2.781], [0.0, 3.586, -2.781], [1.553, 8.069, -2.193], [-1.553, 8.069, -2.193], [3.106, 5.38, -2.193], [0.0, 5.38, -2.193], [0.0, 0.0, -2.193], [1.553, 2.69, -2.193], [1.553, 8.069, -0.294], [-1.553, 8.069, -0.294], [3.106, 5.38, -0.294], [0.0, 5.38, -0.294], [0.0, 0.0, -0.294], [1.553, 2.69, -0.294], [0.0, 8.966, 0.294], [1.553, 0.897, 0.294], [1.553, 6.276, 0.294], [-1.553, 6.276, 0.294], [3.106, 3.586, 0.294], [0.0, 3.586, 0.294], [0.0, 8.966, 2.193], [1.553, 0.897, 2.193], [1.553, 6.276, 2.193], [-1.553, 6.276, 2.193], [3.106, 3.586, 2.193], [0.0, 3.586, 2.193], [1.553, 8.069, 2.781], [-1.553, 8.069, 2.781], [3.106, 5.38, 2.781], [0.0, 5.38, 2.781], [0.0, 0.0, 2.781], [1.553, 2.69, 2.781], [1.554, 8.073, 4.683], [-1.548, 8.071, 4.682], [3.105, 5.38, 4.678], [-0.0, 5.38, 4.68], [0.003, -0.003, 4.684], [1.551, 2.687, 4.679], [0.002, 8.965, 5.283], [1.558, 0.895, 5.272], [1.552, 6.278, 5.265], [-1.55, 6.279, 5.273], [3.104, 3.584, 5.258], [-0.002, 3.586, 5.271], [3.099, 3.578, 7.15], [1.551, 6.28, 7.161], [-3.095, 8.962, 7.175], [-1.542, 6.285, 7.174], [-0.006, 3.584, 7.172], [0.005, 8.966, 7.194], [-0.003, 0.014, 7.746], [3.092, 5.365, 7.738], [1.549, 2.688, 7.755], [-3.085, 5.38, 7.762], [0.007, 5.38, 7.764], [-1.547, 8.068, 7.792], [-0.006, 0.044, 9.64], [3.054, 5.338, 9.623], [1.521, 2.692, 9.656], [-3.045, 5.39, 9.663], [0.01, 5.366, 9.668], [-1.518, 8.081, 9.723], [0.063, 8.998, 10.177], [-0.058, 3.549, 10.189], [1.562, 0.914, 10.244], [3.063, 3.564, 10.256], [1.555, 6.286, 10.253], [-1.499, 6.288, 10.303], [0.376, 9.497, 12.036], [-0.614, 3.567, 12.087], [3.245, 3.062, 12.194], [1.311, 1.011, 12.212], [1.567, 6.503, 12.234], [-1.184, 5.884, 12.273], [-1.457, 9.174, 13.006], [0.6, 4.935, 13.036], [-2.958, 5.647, 13.095], [-0.339, 1.777, 13.069], [-2.254, 7.386, 13.95], [2.553, 4.755, 14.009], [0.076, 8.536, 14.221], [0.421, 3.248, 14.224], [0.158, 0.603, 14.728], [-2.158, 4.646, 14.757], [2.525, 1.92, 14.812], [0.155, 5.93, 14.809], [3.071, 3.633, 15.672], [0.774, 7.563, 15.786], [-2.784, 8.292, 15.686], [-0.413, 4.28, 15.744], [-3.35, 6.596, 16.62], [-1.008, 2.579, 16.627], [-1.048, 7.936, 16.614], [1.346, 3.938, 16.664], [3.701, 2.606, 17.332], [1.386, 6.621, 17.393], [1.362, 1.266, 17.34], [-0.964, 5.285, 17.385], [-0.396, 1.589, 18.261], [-2.733, 5.618, 18.28], [-1.562, 8.988, 18.25], [0.756, 4.942, 18.302], [-2.147, 7.316, 19.164], [0.176, 3.271, 19.208], [0.185, 8.632, 19.177], [2.525, 4.605, 19.185], [0.154, 0.562, 19.896], [-2.187, 4.6, 19.936], [2.493, 1.906, 19.9], [0.143, 5.926, 19.938], [3.096, 3.574, 20.835], [0.728, 7.595, 20.839], [-2.754, 8.307, 20.808], [-0.448, 4.279, 20.869], [-3.351, 6.604, 21.7], [-0.974, 2.558, 21.738], [-1.02, 7.995, 21.745], [1.33, 3.928, 21.718]]}}, {"contact_face": "(011)", "contact_strains_percent": [6.0, 3.3], "area_angstrom2": 75.2, "formula": "C28Al81N81V58", "electron_barrier_eV": 2.23, "hole_barrier_eV": 3.38, "interface_energy_J_per_m2": 3.08, "rough_electron_barrier_at_the_opposite_face_eV": 2.35, "k_mesh": [4, 4, 1], "largest_force_eV_per_angstrom": 0.103, "relaxation_settled": true, "thickest_mixed_layer_angstrom": 0.0, "contact_atoms": 86, "contact_atoms_over_3.6_angstrom_from_the_semiconductors": 55, "structure_from_the_learned_potential": {"lattice_angstrom": [[9.318, 0.0, 0.0], [4.659, 8.069, 0.0], [-2.057, -1.499, 35.763]], "species": ["V", "V", "C", "C", "V", "V", "V", "V", "C", "C", "V", "V", "V", "V", "V", "C", "C", "C", "C", "V", "V", "V", "Al", "Al", "Al", "Al", "Al", "Al", "Al", "Al", "Al", "N", "N", "N", "N", "N", "N", "N", "N", "N", "Al", "Al", "Al", "Al", "Al", "Al", "Al", "Al", "Al", "N", "N", "N", "N", "N", "N", "N", "N", "N", "Al", "Al", "Al", "Al", "Al", "Al", "Al", "Al", "Al", "N", "N", "N", "N", "N", "N", "N", "N", "N", "Al", "Al", "Al", "Al", "Al", "Al", "Al", "Al", "Al", "N", "N", "N", "N", "N", "N", "N", "N", "N", "Al", "Al", "Al", "Al", "Al", "Al", "Al", "Al", "Al", "N", "N", "N", "N", "N", "N", "N", "N", "N", "Al", "Al", "Al", "Al", "Al", "Al", "Al", "Al", "Al", "N", "N", "N", "N", "N", "N", "N", "N", "N", "Al", "Al", "Al", "Al", "Al", "Al", "Al", "Al", "Al", "N", "N", "N", "N", "N", "N", "N", "N", "N", "Al", "Al", "Al", "Al", "Al", "Al", "Al", "Al", "Al", "N", "N", "N", "N", "N", "N", "N", "N", "N", "Al", "Al", "Al", "Al", "Al", "Al", "Al", "Al", "Al", "N", "N", "N", "N", "N", "N", "N", "N", "N", "V", "V", "V", "V", "V", "V", "V", "V", "V", "C", "C", "C", "V", "C", "V", "V", "V", "V", "C", "C", "V", "V", "V", "V", "C", "C", "V", "V", "V", "V", "C", "C", "V", "V", "V", "V", "C", "C", "V", "V", "V", "V", "C", "C", "V", "V", "V", "V", "C", "C", "V", "V", "V", "V", "C", "C", "V", "V", "V", "V", "C", "C", "V", "V"], "cartesian_positions_angstrom": [[7.474, 6.543, -14.631], [9.855, 2.397, -14.438], [10.724, 4.324, -14.244], [3.668, 0.334, -14.231], [4.624, 2.161, -14.047], [11.506, 6.24, -13.864], [7.025, 1.001, -13.899], [5.002, 4.895, -13.493], [8.029, 2.735, -13.468], [5.868, 6.794, -13.412], [9.065, 4.438, -13.043], [2.005, 0.57, -13.039], [9.51, 7.531, -12.886], [2.628, 3.63, -12.792], [4.157, 7.173, -12.445], [3.334, 5.407, -12.35], [4.628, 3.051, -12.333], [11.451, 7.936, -12.33], [10.47, 2.349, -12.274], [7.342, 6.016, -12.222], [6.568, 3.439, -12.206], [8.647, 1.519, -12.013], [7.771, 8.066, -10.358], [9.313, 5.391, -10.353], [4.583, 2.672, -10.347], [10.969, 8.056, -10.35], [12.392, 5.375, -10.332], [10.806, 2.654, -10.276], [6.122, 5.329, -10.128], [4.762, 8.052, -10.025], [7.804, 2.778, -9.944], [4.698, 0.875, -9.78], [7.716, 6.261, -9.731], [3.06, 3.575, -9.715], [10.867, 6.281, -9.702], [6.141, 3.536, -9.665], [7.837, 0.939, -9.648], [4.604, 6.247, -9.612], [1.636, 0.904, -9.57], [9.371, 3.652, -9.565], [4.668, 0.882, -7.813], [10.865, 6.278, -7.785], [3.084, 3.581, -7.774], [7.764, 6.278, -7.772], [7.78, 0.897, -7.707], [6.171, 3.571, -7.705], [1.598, 0.908, -7.686], [4.627, 6.26, -7.693], [9.358, 3.622, -7.678], [6.221, 0.005, -7.206], [4.633, 2.668, -7.198], [7.764, 2.706, -7.205], [6.207, 5.373, -7.198], [7.798, 8.054, -7.177], [4.675, 8.067, -7.178], [12.399, 5.364, -7.172], [9.313, 5.412, -7.165], [1.564, 2.693, -7.133], [0.006, -0.001, -5.252], [10.879, 2.692, -5.238], [12.412, 5.373, -5.26], [7.781, 8.063, -5.262], [4.647, 2.679, -5.27], [6.214, 5.379, -5.261], [10.869, 8.069, -5.276], [7.765, 2.695, -5.26], [9.317, 5.395, -5.257], [7.766, 0.899, -4.703], [9.315, 3.592, -4.695], [10.87, 6.282, -4.686], [1.561, 0.891, -4.691], [3.111, 3.586, -4.679], [4.656, 6.272, -4.699], [4.665, 0.894, -4.688], [6.205, 3.582, -4.705], [7.759, 6.274, -4.685], [7.765, 0.897, -2.781], [9.318, 3.586, -2.781], [10.871, 6.276, -2.781], [1.553, 0.897, -2.781], [3.106, 3.586, -2.781], [4.659, 6.276, -2.781], [4.659, 0.897, -2.781], [6.212, 3.586, -2.781], [7.765, 6.276, -2.781], [0.0, 0.0, -2.193], [10.871, 2.69, -2.193], [12.424, 5.38, -2.193], [7.765, 8.069, -2.193], [4.659, 2.69, -2.193], [6.212, 5.38, -2.193], [10.871, 8.069, -2.193], [7.765, 2.69, -2.193], [9.318, 5.38, -2.193], [0.0, 0.0, -0.294], [10.871, 2.69, -0.294], [12.424, 5.38, -0.294], [7.765, 8.069, -0.294], [4.659, 2.69, -0.294], [6.212, 5.38, -0.294], [10.871, 8.069, -0.294], [7.765, 2.69, -0.294], [9.318, 5.38, -0.294], [7.765, 0.897, 0.294], [9.318, 3.586, 0.294], [10.871, 6.276, 0.294], [1.553, 0.897, 0.294], [3.106, 3.586, 0.294], [4.659, 6.276, 0.294], [4.659, 0.897, 0.294], [6.212, 3.586, 0.294], [7.765, 6.276, 0.294], [7.765, 0.897, 2.193], [9.318, 3.586, 2.193], [10.871, 6.276, 2.193], [1.553, 0.897, 2.193], [3.106, 3.586, 2.193], [4.659, 6.276, 2.193], [4.659, 0.897, 2.193], [6.212, 3.586, 2.193], [7.765, 6.276, 2.193], [0.0, 0.0, 2.781], [10.871, 2.69, 2.781], [12.424, 5.38, 2.781], [7.765, 8.069, 2.781], [4.659, 2.69, 2.781], [6.212, 5.38, 2.781], [10.871, 8.069, 2.781], [7.765, 2.69, 2.781], [9.318, 5.38, 2.781], [0.005, -0.006, 4.67], [10.872, 2.691, 4.674], [12.431, 5.378, 4.671], [7.758, 8.063, 4.669], [4.664, 2.705, 4.667], [6.209, 5.377, 4.675], [10.874, 8.068, 4.67], [7.768, 2.7, 4.67], [9.311, 5.372, 4.666], [7.777, 0.907, 5.255], [9.319, 3.587, 5.299], [10.867, 6.257, 5.262], [1.549, 0.896, 5.282], [3.107, 3.589, 5.29], [4.664, 6.269, 5.32], [4.65, 0.91, 5.233], [6.219, 3.596, 5.319], [7.757, 6.262, 5.301], [4.643, 0.925, 7.086], [7.788, 0.917, 7.122], [10.86, 6.242, 7.131], [1.543, 0.897, 7.162], [3.106, 3.597, 7.172], [9.322, 3.585, 7.186], [7.745, 6.247, 7.19], [6.229, 3.612, 7.22], [4.666, 6.264, 7.224], [10.867, 8.072, 7.583], [7.778, 8.059, 7.709], [4.666, 2.701, 7.78], [1.562, 2.69, 7.79], [13.963, 8.072, 7.793], [12.408, 5.383, 7.825], [7.781, 2.687, 7.827], [9.304, 5.374, 7.833], [6.21, 5.384, 7.959], [10.798, 8.068, 9.366], [7.802, 8.066, 9.54], [4.667, 2.718, 9.643], [9.308, 0.02, 9.668], [1.587, 2.667, 9.671], [12.376, 5.367, 9.709], [7.824, 2.683, 9.717], [9.294, 5.368, 9.728], [6.206, 5.382, 9.95], [4.694, 0.868, 10.136], [1.594, 0.853, 10.154], [7.636, 0.845, 10.224], [10.812, 6.388, 10.223], [3.129, 3.584, 10.284], [9.379, 3.572, 10.356], [4.533, 6.342, 10.417], [6.271, 3.484, 10.436], [7.801, 6.373, 10.474], [11.991, 7.423, 11.551], [5.99, 1.488, 11.616], [9.44, 7.219, 11.856], [2.005, 0.227, 11.957], [3.087, 3.481, 12.244], [9.938, 3.656, 12.299], [4.824, 6.589, 12.468], [6.802, 3.527, 12.567], [7.287, 5.881, 12.941], [5.014, 2.758, 12.98], [1.858, 1.942, 13.009], [9.307, 5.566, 13.083], [9.113, 1.34, 13.236], [12.621, 7.432, 13.384], [11.273, 5.697, 13.576], [3.851, 1.332, 13.597], [6.553, 0.655, 13.782], [4.634, 4.459, 14.02], [7.632, 2.373, 14.172], [5.678, 6.245, 14.226], [1.646, 0.157, 14.479], [8.76, 4.106, 14.488], [9.052, 6.898, 14.726], [1.893, 2.991, 14.769], [5.076, 0.799, 15.108], [2.979, 4.895, 15.101], [13.245, 6.826, 15.173], [5.991, 2.718, 15.289], [6.605, 5.585, 15.774], [8.774, 1.6, 15.774], [1.522, 1.451, 16.045], [8.628, 5.421, 16.053], [3.608, 1.281, 16.347], [10.706, 5.33, 16.289], [3.907, 4.121, 16.673], [6.199, 0.096, 16.604], [12.979, 8.026, 16.837], [6.024, 3.983, 16.862], [5.738, 7.899, 17.169], [8.071, 3.83, 17.199], [8.447, 6.766, 17.555], [10.78, 2.725, 17.583], [11.683, 4.59, 17.874], [4.695, 0.545, 17.871], [12.649, 6.49, 18.113], [5.661, 2.424, 18.109], [5.879, 5.259, 18.429], [8.2, 1.215, 18.456], [6.818, 7.152, 18.691], [9.141, 3.088, 18.721], [10.06, 4.924, 19.015], [3.081, 0.922, 19.027], [3.421, 3.853, 19.421], [10.461, 7.838, 19.34], [12.498, 7.731, 19.706], [5.506, 3.688, 19.656], [5.28, 7.603, 19.94], [7.613, 3.539, 19.986], [10.202, 2.35, 20.265], [7.829, 6.357, 20.245], [9.941, 6.209, 20.484], [2.963, 2.258, 20.554], [12.006, 6.094, 20.814], [5.009, 2.139, 20.82]]}, "structure_relaxed_in_r2scan": {"lattice_angstrom": [[9.318, 0.0, 0.0], [4.659, 8.069, 0.0], [-2.003, -1.476, 35.749]], "species": ["V", "V", "C", "C", "V", "V", "V", "V", "C", "C", "V", "V", "V", "V", "V", "C", "C", "C", "C", "V", "V", "V", "Al", "Al", "Al", "Al", "Al", "Al", "Al", "Al", "Al", "N", "N", "N", "N", "N", "N", "N", "N", "N", "Al", "Al", "Al", "Al", "Al", "Al", "Al", "Al", "Al", "N", "N", "N", "N", "N", "N", "N", "N", "N", "Al", "Al", "Al", "Al", "Al", "Al", "Al", "Al", "Al", "N", "N", "N", "N", "N", "N", "N", "N", "N", "Al", "Al", "Al", "Al", "Al", "Al", "Al", "Al", "Al", "N", "N", "N", "N", "N", "N", "N", "N", "N", "Al", "Al", "Al", "Al", "Al", "Al", "Al", "Al", "Al", "N", "N", "N", "N", "N", "N", "N", "N", "N", "Al", "Al", "Al", "Al", "Al", "Al", "Al", "Al", "Al", "N", "N", "N", "N", "N", "N", "N", "N", "N", "Al", "Al", "Al", "Al", "Al", "Al", "Al", "Al", "Al", "N", "N", "N", "N", "N", "N", "N", "N", "N", "Al", "Al", "Al", "Al", "Al", "Al", "Al", "Al", "Al", "N", "N", "N", "N", "N", "N", "N", "N", "N", "Al", "Al", "Al", "Al", "Al", "Al", "Al", "Al", "Al", "N", "N", "N", "N", "N", "N", "N", "N", "N", "V", "V", "V", "V", "V", "V", "V", "V", "V", "C", "C", "C", "V", "C", "V", "V", "V", "V", "C", "C", "V", "V", "V", "V", "C", "C", "V", "V", "V", "V", "C", "C", "V", "V", "V", "V", "C", "C", "V", "V", "V", "V", "C", "C", "V", "V", "V", "V", "C", "C", "V", "V", "V", "V", "C", "C", "V", "V", "V", "V", "C", "C", "V", "V"], "cartesian_positions_angstrom": [[7.401, 6.554, -14.653], [9.792, 2.412, -14.452], [10.675, 4.311, -14.271], [3.618, 0.335, -14.224], [4.623, 2.13, -14.075], [11.448, 6.192, -13.876], [7.015, 1.0, -13.948], [4.931, 4.894, -13.519], [7.991, 2.75, -13.502], [5.799, 6.794, -13.422], [9.023, 4.452, -13.067], [1.917, 0.586, -13.047], [9.522, 7.482, -12.946], [2.589, 3.581, -12.856], [4.076, 7.117, -12.48], [3.264, 5.362, -12.346], [4.57, 3.005, -12.353], [11.425, 7.94, -12.342], [10.39, 2.376, -12.285], [7.321, 6.03, -12.284], [6.522, 3.369, -12.278], [8.547, 1.482, -12.071], [7.79, 8.045, -10.359], [9.303, 5.384, -10.388], [4.567, 2.664, -10.348], [10.966, 8.064, -10.366], [12.372, 5.364, -10.33], [10.782, 2.658, -10.296], [6.124, 5.309, -10.182], [4.772, 8.05, -10.114], [7.809, 2.801, -10.042], [4.698, 0.874, -9.758], [7.704, 6.252, -9.712], [3.05, 3.569, -9.703], [10.856, 6.289, -9.699], [6.134, 3.531, -9.657], [7.851, 0.95, -9.663], [4.611, 6.241, -9.626], [1.638, 0.899, -9.594], [9.362, 3.657, -9.553], [4.67, 0.884, -7.83], [10.861, 6.28, -7.807], [3.081, 3.579, -7.794], [7.759, 6.273, -7.788], [7.788, 0.907, -7.753], [6.177, 3.568, -7.734], [1.593, 0.903, -7.724], [4.633, 6.262, -7.729], [9.346, 3.622, -7.699], [6.228, 0.01, -7.201], [4.633, 2.671, -7.186], [7.762, 2.705, -7.174], [6.204, 5.37, -7.18], [7.794, 8.055, -7.173], [4.674, 8.067, -7.168], [12.4, 5.367, -7.17], [9.311, 5.414, -7.154], [1.558, 2.688, -7.132], [0.004, -0.001, -5.266], [10.876, 2.69, -5.251], [12.413, 5.375, -5.273], [7.778, 8.063, -5.275], [4.648, 2.68, -5.279], [6.211, 5.378, -5.271], [10.872, 8.071, -5.29], [7.763, 2.694, -5.267], [9.316, 5.396, -5.266], [7.767, 0.898, -4.687], [9.316, 3.593, -4.681], [10.871, 6.283, -4.678], [1.56, 0.891, -4.68], [3.108, 3.586, -4.672], [4.655, 6.273, -4.686], [4.664, 0.894, -4.68], [6.205, 3.583, -4.687], [7.757, 6.275, -4.675], [7.765, 0.897, -2.781], [9.318, 3.586, -2.781], [10.871, 6.276, -2.781], [1.553, 0.897, -2.781], [3.106, 3.586, -2.781], [4.659, 6.276, -2.781], [4.659, 0.897, -2.781], [6.212, 3.586, -2.781], [7.765, 6.276, -2.781], [0.0, 0.0, -2.193], [10.871, 2.69, -2.193], [12.424, 5.38, -2.193], [7.765, 8.069, -2.193], [4.659, 2.69, -2.193], [6.212, 5.38, -2.193], [10.871, 8.069, -2.193], [7.765, 2.69, -2.193], [9.318, 5.38, -2.193], [0.0, 0.0, -0.294], [10.871, 2.69, -0.294], [12.424, 5.38, -0.294], [7.765, 8.069, -0.294], [4.659, 2.69, -0.294], [6.212, 5.38, -0.294], [10.871, 8.069, -0.294], [7.765, 2.69, -0.294], [9.318, 5.38, -0.294], [7.765, 0.897, 0.294], [9.318, 3.586, 0.294], [10.871, 6.276, 0.294], [1.553, 0.897, 0.294], [3.106, 3.586, 0.294], [4.659, 6.276, 0.294], [4.659, 0.897, 0.294], [6.212, 3.586, 0.294], [7.765, 6.276, 0.294], [7.765, 0.897, 2.193], [9.318, 3.586, 2.193], [10.871, 6.276, 2.193], [1.553, 0.897, 2.193], [3.106, 3.586, 2.193], [4.659, 6.276, 2.193], [4.659, 0.897, 2.193], [6.212, 3.586, 2.193], [7.765, 6.276, 2.193], [0.0, 0.0, 2.781], [10.871, 2.69, 2.781], [12.424, 5.38, 2.781], [7.765, 8.069, 2.781], [4.659, 2.69, 2.781], [6.212, 5.38, 2.781], [10.871, 8.069, 2.781], [7.765, 2.69, 2.781], [9.318, 5.38, 2.781], [0.004, -0.006, 4.682], [10.872, 2.69, 4.685], [12.43, 5.378, 4.68], [7.757, 8.063, 4.681], [4.664, 2.705, 4.677], [6.209, 5.376, 4.685], [10.873, 8.069, 4.685], [7.767, 2.698, 4.68], [9.312, 5.372, 4.675], [7.778, 0.906, 5.249], [9.319, 3.587, 5.282], [10.868, 6.259, 5.249], [1.55, 0.896, 5.269], [3.108, 3.59, 5.276], [4.664, 6.27, 5.302], [4.65, 0.91, 5.225], [6.22, 3.593, 5.302], [7.76, 6.262, 5.282], [4.641, 0.925, 7.098], [7.791, 0.914, 7.137], [10.862, 6.243, 7.136], [1.545, 0.892, 7.17], [3.11, 3.6, 7.177], [9.322, 3.584, 7.187], [7.745, 6.243, 7.19], [6.23, 3.612, 7.224], [4.67, 6.264, 7.226], [10.865, 8.071, 7.56], [7.777, 8.055, 7.682], [4.668, 2.702, 7.754], [1.564, 2.689, 7.754], [13.968, 8.068, 7.77], [12.411, 5.386, 7.795], [7.781, 2.688, 7.799], [9.31, 5.373, 7.795], [6.21, 5.383, 7.911], [10.802, 8.076, 9.363], [7.805, 8.047, 9.541], [4.664, 2.719, 9.65], [9.31, 0.016, 9.68], [1.587, 2.661, 9.655], [12.386, 5.38, 9.712], [7.814, 2.682, 9.73], [9.295, 5.367, 9.717], [6.21, 5.369, 9.954], [4.686, 0.87, 10.099], [1.604, 0.853, 10.124], [7.632, 0.84, 10.159], [10.816, 6.391, 10.183], [3.118, 3.588, 10.241], [9.386, 3.572, 10.315], [4.565, 6.33, 10.37], [6.261, 3.487, 10.396], [7.805, 6.349, 10.39], [11.951, 7.439, 11.577], [5.994, 1.503, 11.621], [9.487, 7.213, 11.859], [1.989, 0.265, 11.976], [3.003, 3.508, 12.214], [9.925, 3.631, 12.253], [4.796, 6.616, 12.447], [6.798, 3.462, 12.658], [7.261, 6.061, 12.99], [4.984, 2.759, 12.956], [1.804, 1.988, 13.068], [9.29, 5.562, 13.085], [9.093, 1.366, 13.29], [12.606, 7.453, 13.395], [11.256, 5.693, 13.546], [3.81, 1.339, 13.552], [6.54, 0.688, 13.795], [4.599, 4.429, 14.016], [7.608, 2.402, 14.229], [5.617, 6.249, 14.205], [1.639, 0.173, 14.492], [8.785, 4.126, 14.519], [9.002, 6.944, 14.707], [1.838, 3.01, 14.816], [5.034, 0.825, 15.098], [2.958, 4.918, 15.094], [13.224, 6.824, 15.156], [5.938, 2.708, 15.334], [6.572, 5.582, 15.738], [8.738, 1.608, 15.764], [1.495, 1.459, 16.059], [8.609, 5.459, 16.028], [3.585, 1.333, 16.366], [10.699, 5.399, 16.304], [3.902, 4.107, 16.651], [6.183, 0.078, 16.574], [12.959, 8.018, 16.838], [6.02, 3.988, 16.865], [5.69, 7.919, 17.182], [8.055, 3.904, 17.209], [8.399, 6.778, 17.531], [10.743, 2.753, 17.575], [11.683, 4.595, 17.844], [4.676, 0.549, 17.84], [12.662, 6.479, 18.141], [5.669, 2.422, 18.114], [5.843, 5.299, 18.4], [8.16, 1.235, 18.423], [6.782, 7.173, 18.694], [9.105, 3.109, 18.707], [10.068, 4.919, 18.995], [3.091, 0.898, 19.037], [3.434, 3.831, 19.368], [10.448, 7.829, 19.287], [12.475, 7.762, 19.684], [5.501, 3.714, 19.623], [5.271, 7.677, 19.971], [7.605, 3.598, 19.975], [10.194, 2.318, 20.218], [7.836, 6.329, 20.198], [9.924, 6.197, 20.442], [2.963, 2.276, 20.526], [11.98, 6.144, 20.824], [5.017, 2.178, 20.807]]}}], "notes_on_the_results": {"notes": ["the search could add or remove atoms at the chemical potentials given, as if from a reservoir, and the interface energy includes what that gained; had the two crystals been their only source, with pure elements left over, the same cells would give 3.16 J/m², or less if those elements reacted in turn"]}, "run_times": ["structure search with the learned potential PET-MAD, 3 runs (175 to 248 atoms): 854 to 1,237 s each on 16 vCPUs (AMD EPYC).", "r²SCAN relaxation in our DFT code, 2 runs (175 to 248 atoms): 264 to 450 s each on 16 vCPUs (AMD EPYC).", "r²SCAN single point in our DFT code (175 atoms): 1,637 s on 16 vCPUs (AMD EPYC).", "r²SCAN single point in our DFT code (248 atoms): 266 s on 16 vCPUs (AMD EPYC)."]}